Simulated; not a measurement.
{"formula": "AmPN3", "space_group": "C222_1", "property": "Bader charges", "method": {"name": "r²SCAN, with Bader's analysis of the density", "program": "our DFT code", "known_error": "In our tests on over 100 crystals, our DFT code's and VASP's mean charges of an element differed by 0.01 e in the median, and by about 0.3 e at most, in perchlorates, where our DFT code's match a calculation with all the electrons."}, "notes": ["Sites are numbered by element in the order of the structure's list, and are given only where an element's atoms differ by 0.05 e or more.", "A Bader charge is not an oxidation state: in a salt it's usually smaller, and in an alloy it also counts how the atoms share the space.", "Our own script averages the atoms' charges, and gives any maximum of the density on a bond between two like atoms of a non-metal or metalloid to those atoms.", "Electrons between the atoms, as in an electride, count as an atom's unless the density has a maximum there.", "The values leave out spin–orbit coupling.", "The remaining notes are on the crystal's structure and ground state.", "Rough estimates, from structures that learned potentials relaxed, put some other structures of this formula higher, and DFT didn't calculate them.", "Nearly all the compounds of Am from which the hull is built are copies of like elements' compounds, so a missing competing phase is likelier than usual.", "A partly filled 5f shell has several states in r²SCAN, and a calculation can end in one that is up to 0.1 eV per atom above the lowest, with another gap and another ranking of the magnetic orders. In our tests, r²SCAN's volumes for metals with moments on americium ran from 4 to 15% too large. In our tests against measurement, r²SCAN bound trivalent americium too weakly, by about 0.8 eV for each Am atom, and tetravalent by 0.4. So it can make americium divalent where it really isn't.", "The ground state's moments on americium are the spins alone, without the orbital moments that spin–orbit coupling brings. In trivalent americium, the usual kind, the orbital moment cancels the spin, so americium may really have no moment.", "DFT can miss strong correlation in the 5f bands of americium, so the real states at the Fermi level may be quite different.", "r²SCAN can give a metal moments that are too large, or that the real one lacks, and can choose the wrong order."], "caution": "The crystal's structure or ground state is in some doubt; see the notes after the results.", "values": {"mean_charges_e": {"Am": 2.13, "P": 3.57, "N": -1.9}, "charges_of_unlike_sites_e": {"N1": -2.14, "N2": -1.78}, "mean_basin_volumes_Å3": {"Am": 18.0, "P": 3.6, "N": 14.8}}, "structure": {"cell": {"a": 5.136, "b": 11.923, "c": 4.312}, "sites": [["Am", "4b", 0, 0.1641, 0.25], ["P", "4b", 0, 0.4195, 0.25], ["N", "4a", 0.6563, 0, 0], ["N", "8c", 0.2225, 0.3337, 0.3645]], "relaxed_in": "r²SCAN", "starting_structure": "a guess, made by putting other elements into another crystal's structure, with its cell estimated from like compounds, by learned potentials and a fit to DFT's volumes"}, "ground_state": {"method": "r²SCAN", "program": "our DFT code", "energy_above_hull_meV_per_atom": 59, "magnetic_order": "ferromagnetic"}, "notes_on_the_results": {"notes": ["The remaining notes are on the crystal's structure and ground state.", "The ground state's bands, in r²SCAN, touch or overlap only slightly, and that functional can close a real gap.", "Spin–orbit coupling takes the ground state's density of states at the Fermi level from 0.11 to 0.09 per eV per atom."]}, "run_times": {"this_property": ["Our DFT code, r²SCAN single point with Bader charges (10 atoms, 1,152 k-points, spin-polarised): 1.8 min on 16 vCPUs (Intel Xeon)."]}}